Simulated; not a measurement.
{"formula": "BaBi2Ta2O9", "space_group": "I4/mmm", "property": "vacancy", "of": {"defect": "O vacancy", "site": ["O", "4d", 0, 0.5, 0.25], "charge": 0}, "method": {"name": "r²SCAN supercell, relaxed in a fixed cell", "program": "dft", "known_error": "In 25 pure metals the vacancy's energy was 0.3 eV from the measured one on average and up to 1.1 eV off, and O's in twelve oxides 0.8 eV and up to 1.9; no alloy or metallic compound was checked, and of magnetic compounds only two oxides, whose O vacancies were 0.3 and 0.9 eV too high."}, "notes": ["It is in a supercell of 126 atoms that repeats every 11.8 Å.", "In the compound the chemical potential of O is at most its element's, and wherever it is lower, the vacancy costs less by as much.", "Only the neutral defect was calculated, though in a crystal with a gap a charged one may cost less.", "An element's sites are numbered in the order in which the structure lists them.", "The values leave out spin–orbit coupling.", "The remaining notes are on the crystal's structure and ground state.", "A real form can lie above another if it is made at high pressure or temperature. DFT can also misrank two forms, as r²SCAN puts rutile above anatase, and hcp Co above bcc.", "With spin–orbit coupling a gap in r²SCAN is usually too narrow, so it needn't be nearer the real one than the gap without."], "caution": "Some of these results are doubtful; see the notes after them.", "structure": {"cell": {"a": 3.936, "c": 24.772}, "sites": [["Ba", "2a", 0, 0, 0], ["Bi", "4e", 0, 0, 0.2013], ["Ta", "4e", 0, 0, 0.411], ["O", "2b", 0, 0, 0.5], ["O", "4d", 0, 0.5, 0.25], ["O", "4e", 0, 0, 0.3357], ["O", "8g", 0, 0.5, 0.0816]], "relaxed_in": "r²SCAN", "starting_structure": "a calculated one from the Materials Project"}, "values": {"formation_energy_with_its_atom_put_in_its_element_eV": 4.32, "the_same_with_no_atom_moved_eV": 4.39, "element_as": "O₂ molecules", "change_of_net_moment_muB": 0.0}, "ground_state": {"method": "r²SCAN", "program": "dft", "energy_above_hull_meV_per_atom": 17, "magnetic_order": "none"}, "notes_on_the_results": {"notes": ["Another defect let the crystal relax to a form that is 12 meV per atom lower, so the crystal is unstable at 0 K, and these numbers are for the undistorted form.", "Of the sites that DFT relaxed, the cheapest is O2.", "Relaxing moves the nearest atoms: 4 Bi by 0.06 Å inwards.", "The crystal's gap in r²SCAN is 2.62 eV, and the vacancy leaves 2.0 electrons in it, about 0.8 eV above the valence band.", "A learned potential (PET-OMat) finds the crystal itself ready to distort, which may be its own error, so DFT started from the undistorted crystal. Other minima weren't looked for, and one may be lower. Also relaxed: O3, 0.66 eV higher (its largest move is O's 0.28 Å, its shortest new contact is Bi–O at 2.51 Å and its highest filled level lies about 1.6 eV above the valence band); O1, 0.99 eV higher (its largest move is Ta's 0.21 Å and its highest filled level lies about 2.8 eV above the valence band); O4, 1.27 eV higher (its largest move is O's 0.50 Å, its shortest new contact is Bi–O at 2.42 Å and its highest filled level lies about 2.2 eV above the valence band).", "The remaining notes are on the crystal's structure and ground state.", "The crystal lies 17 meV per atom above another structure of this formula, one built by analogy with a form of BaBi₂Nb₂O₉, in space group Cmc2_1.", "Without spin–orbit coupling, a wide gap in r²SCAN of an oxide of Bi is typically within about 10% of the measured edge of absorption."]}, "run_times": {"this_property": ["The learned potential PET-OMat, relaxations of a supercell with a vacancy (125 atoms, 4 defect positions): 1.9 min on 16 vCPUs (Intel Xeon).", "r²SCAN relaxation in a fixed cell, 5 runs (9 k-points): from 50 s (125 atoms, 11 steps) to 1.9 min (125 atoms, 12 steps) on 16 vCPUs, summing to 6.5 min.", "r²SCAN single point, 10 runs (125 atoms): from 33 s (9 k-points) to 2.0 min (9 k-points, spin-polarised) on 16 vCPUs (AMD EPYC), summing to 11 min.", "r²SCAN single point, 2 runs (14 atoms): 6 s (81 k-points) and 9 s (144 k-points) on 4 vCPUs (Intel Xeon 6975P-C).", "Together these used 5.2 vCPU-hours.", "Its runs, timed or not, include those on the perfect crystal, but not any shared ones behind its element's energy."]}}